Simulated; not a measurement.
{"formula": "AgInTeSe", "space_group": "I2_12_12_1", "property": "lattice thermal conductivity", "of": {"temperature_K": 300}, "method": {"name": "the phonons' Boltzmann equation with three-phonon, four-phonon and isotope scattering, and wave-like tunnelling between branches, on forces from r²SCAN+rVV10", "program": "The DFT code, phono3py 4.13 and FourPhonon 1.3, with our own scripts for the force constants", "known_error": "In our test of r²SCAN near 300 K on 7 crystals with such strongly damped phonons, it was typically a factor of 1.4 from the measured value, and mostly too low."}, "notes": ["Te and Se are ordered here on sites with like surroundings, over which a real sample may mix them at random. The conductivity is the ordered model's. Scattering by disorder is left out, so the disordered alloy's may be several times lower, above all where it mixes unlike masses.", "The conductivity is a mean over directions, for the perfect lattice as it is at 0 K, whether or not that survives to this temperature.", "The force constants were fitted to the forces in 178 randomly displaced supercells, with Born charges found by perturbation theory with r²SCAN.", "The strongest bonds set the cubic forces' share, which says little of a loosely held atom.", "The carriers' medians are weighted by the heat that each mode carries, and that of the free path needn't be the product of the other two. These medians follow whichever modes still carry the heat, so more scattering can raise them.", "Branches are counted from the lowest at each wavevector.", "The phonons' mesh has 1,210 wavevectors, and a listed mode's share of the heat is that of all its equivalent wavevectors together. The modes nearest Γ also stand for the longer waves that the mesh misses, so their shares, and those of the lowest frequencies, depend on the mesh. The four-phonon rates are sampled at random, so the lifetime and share of a mode that is scattered mostly that way can be far off.", "Tunnelling between branches is in the conductivity, and is left out of the shares of the heat and of the medians.", "The grains' walls are taken to scatter every phonon. The values by axis within one grain have the bulk crystal's tunnelling.", "Wavevectors q are in the reciprocal axes of the conventional cell.", "The values leave out spin–orbit coupling.", "The remaining notes are on the crystal's structure and ground state.", "r²SCAN+rVV10 puts Cu's and Ag's filled d levels too high, so such a compound's gap is typically 0.6 to 1.1 eV too narrow, and can close.", "With spin–orbit coupling a gap in r²SCAN+rVV10 is usually too narrow, so it needn't be nearer the real one than the gap without."], "caution": "Some of these results are doubtful; see the notes after them.", "values": {"conductivity_W_per_m_K": 0.71, "conductivity_by_axis_W_per_m_K": {"a": 0.7, "b": 0.78, "c": 0.65}, "isotopically_pure_conductivity_W_per_m_K": 0.71, "conductivity_in_100_nm_grains_W_per_m_K": 0.57, "conductivity_by_axis_within_one_100_nm_grain_W_per_m_K": {"a": 0.56, "b": 0.61, "c": 0.53}, "frequency_below_which_heat_is_carried_in_100_nm_grains_cm-1": {"50%": 31, "90%": 84}, "percent_of_heat_by_the_lowest_three_branches_in_100_nm_grains": 45, "lattice_thermal_diffusivity_mm2_per_s": 0.54, "isochoric_heat_capacity_MJ_per_m3_K": 1.32, "heat_carriers": {"median_free_path_nm": 13, "median_speed_km_per_s": 1.4, "median_lifetime_ps": 8.4, "percent_of_heat_capacity_that_carries_half_the_heat": 0.97}, "frequency_below_which_heat_is_carried_cm-1": {"50%": 22, "90%": 78}, "percent_of_heat_by_frequency_cm-1": {"0 to 10": 18, "10 to 20": 28, "20 to 30": 11, "30 to 40": 12, "40 to 50": 8, "50 to 60": 3, "60 to 70": 6, "70 to 80": 5, "80 to 90": 4, "90 to 100": 2, "over 100": 3}, "percent_of_heat_by_branch": {"1": 30, "2": 21, "3": 5, "4": 6, "5": 7, "6": 5, "7 to 24": 26}, "modes_that_carry_the_most_heat": [{"branch": 1, "at": "q = (0, 1/11, 0)", "equivalent_wavevectors": 2, "frequency_cm-1": 8, "speed_km_per_s": 1.7, "lifetime_ps": 180, "percent_of_heat": 4.1}, {"branch": 1, "at": "q = (1/11, 1/11, 1/5)", "equivalent_wavevectors": 8, "frequency_cm-1": 11, "speed_km_per_s": 1.1, "lifetime_ps": 66, "percent_of_heat": 2.2}, {"branch": 2, "at": "q = (1/11, 1/11, 1/5)", "equivalent_wavevectors": 8, "frequency_cm-1": 11, "speed_km_per_s": 1.3, "lifetime_ps": 52, "percent_of_heat": 2.2}, {"branch": 1, "at": "q = (0, 1/11, 1/5)", "equivalent_wavevectors": 4, "frequency_cm-1": 8, "speed_km_per_s": 1.1, "lifetime_ps": 110, "percent_of_heat": 2.1}, {"branch": 2, "at": "q = (1/11, 0, 0)", "equivalent_wavevectors": 2, "frequency_cm-1": 8, "speed_km_per_s": 1.5, "lifetime_ps": 110, "percent_of_heat": 2.0}, {"branch": 1, "at": "q = (1/11, 1/11, 0)", "equivalent_wavevectors": 4, "frequency_cm-1": 7, "speed_km_per_s": 1.1, "lifetime_ps": 120, "percent_of_heat": 2.0}, {"branch": 1, "at": "q = (1/11, 0, 1/5)", "equivalent_wavevectors": 4, "frequency_cm-1": 8, "speed_km_per_s": 1.1, "lifetime_ps": 99, "percent_of_heat": 2.0}, {"branch": 2, "at": "q = (0, 1/11, 1/5)", "equivalent_wavevectors": 4, "frequency_cm-1": 13, "speed_km_per_s": 1.7, "lifetime_ps": 42, "percent_of_heat": 1.8}], "heat_capacity_weighted_anharmonic_linewidth_percent_of_frequency": 6.5, "cubic_forces_at_classical_thermal_displacements_percent_of_harmonic": 25, "four_phonon_percent_of_heat_carrying_phonons_scattering": 35, "tunnelling_percent_of_conductivity": 15}, "structure": {"cell": {"a": 6.239, "b": 6.37, "c": 12.242}, "sites": [["Ag", "4c", 0, 0.25, 0.1101], ["In", "4c", 0, 0.25, 0.6203], ["Te", "4a", 0.7618, 0, 0.25], ["Se", "4b", 0.25, 0.9871, 0]], "relaxed_in": "r²SCAN+rVV10", "starting_structure": "a calculated one from the Materials Project"}, "ground_state": {"method": "r²SCAN+rVV10", "program": "dft", "energy_above_hull_meV_per_atom": 11, "magnetic_order": "none"}, "notes_on_the_results": {"notes": ["The conductivity would be 72% higher without four-phonon scattering, and 1% lower in the relaxation-time approximation. The rise without four-phonon scattering is more than those collisions' share suggests, partly since it rests on modes with little other scattering, which are sampled coarsely.", "Our own correction for the longest sound waves, which phono3py's mesh samples poorly, gives 10% of the conductivity.", "Tunnelling isn't calculated again for the mean values without four-phonon scattering, with one isotope of each element and in grains, but is held at 0.11 W/(m K).", "By the fitted force constants, the lowest optical mode at Γ is 19 cm⁻¹, with 59% of its kinetic energy on Ag, 21% on Te and 11% on Se; and the lowest mode of the waves that double the cell, at the zone-boundary point q = (0, 0, 1), is 19 cm⁻¹, with 67% of its kinetic energy on Ag, 19% on Se and 13% on Te. Under 40 cm⁻¹ the fit can be off by tens of cm⁻¹, and can hide a weak instability.", "At 300 K its phonons are strongly damped. Heat then also shifts their frequencies, which is left out, and can change the value by a third or more.", "A separate calculation of its harmonic spectrum, by frozen waves, found no imaginary mode at its own wavevectors."]}, "run_times": {"this_property": ["Drawing of randomly displaced supercells: 1 s on 4 vCPUs (Intel Xeon).", "r²SCAN+rVV10 single point, 182 runs: from 17 s (32 atoms, 16 k-points) to 1.9 min (40 atoms, 60 k-points) on 16 vCPUs, summing to 2.0 h.", "r²SCAN DFPT permittivity and Born charges with their ground state (8 atoms, 147 k-points, further k-points of its own for the field's response): 73 s on 16 vCPUs (AMD EPYC).", "phono3py and FourPhonon, phonon Boltzmann transport with three-phonon scattering and randomly sampled four-phonon processes, after a fit of force constants to given forces (8 atoms, 1,210 three-phonon q-points): 2.4 min on 16 vCPUs (Intel Xeon).", "Together these used 32 vCPU-hours."]}}